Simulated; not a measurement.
{"formula": "Hf3N4", "space_group": "I-43d", "property": "point defect", "of": {"defect": "N vacancy"}, "method": {"name": "HSE06 supercell at one k-point, with the atoms held where r²SCAN left them after a search in PBEsol, and corrected for its size", "program": "VASP 6.6.1, with our DFT code for the band gap and the permittivities, and pydefect 0.10.1 for the correction", "known_error": "Seven anion vacancies' levels were 0.5 eV from measured ones on average."}, "notes": ["Charges from +3 to +1 were calculated, in a supercell of 56 atoms whose images lie 9.5 Å apart. There, at one mean-value k-point, away from Γ, VASP relaxed five defect structures with PBEsol, and then, with r²SCAN, the best at each charge that the defect held. A relaxation stops, often at its first step in the second functional, once it is predicted to gain under 4 meV more in the first or 8 meV in the second, and that gain is counted. One that runs out of steps may have up to 50 meV left. The size correction (after Kumagai and Oba) uses a static permittivity of 41.", "A shallow level's depth isn't the hybrid's own, since the model takes its mass and permittivity from the study in r²SCAN.", "The remaining notes are on the crystal's structure and ground state.", "The measured crystal that matches it was made under high pressure, and may be only metastable at normal pressure.", "A real form can lie above another if it is made at high pressure or temperature. DFT can also misrank two forms, as r²SCAN puts rutile above anatase, and hcp Co above bcc.", "The gap in r²SCAN is typically 20 to 30% too narrow, by our tests.", "With spin–orbit coupling a gap in r²SCAN is usually too narrow, so it needn't be nearer the real one than the gap without."], "caution": "Some of these results are doubtful; see the notes after them.", "structure": {"cell": {"a": 6.708}, "sites": [["Hf", "12a", 0.375, 0, 0.25], ["N", "16c", 0.0649, 0.0649, 0.0649]], "relaxed_in": "r²SCAN", "starting_structure": "a measured one from the Crystallography Open Database"}, "values": {"host_band_gap_eV": 1.95, "stable_charges": [3, 2, 1, 0], "further_charges_may_be_stable": true, "transition_levels": [{"charges": "+3/+2", "above_valence_band_eV": 0.6, "below_conduction_band_eV": 1.35}, {"charges": "+2/+1", "above_valence_band_eV": 0.88, "below_conduction_band_eV": 1.06}, {"charges": "+1/0", "above_valence_band_eV": 1.95, "below_conduction_band_eV": 0.0, "kind": "shallow donor"}]}, "ground_state": {"method": "r²SCAN", "program": "our DFT code", "energy_above_hull_meV_per_atom": 87, "magnetic_order": "none"}, "notes_on_the_results": {"notes": ["VASP then ran HSE06 on three of the defect's structures and on the perfect cell, with the atoms held. Those are the states that were stable in r²SCAN or might become so, and the hybrid hasn't tested any other charge. The valence-band top is the perfect cell's highest level, moved by r²SCAN's step from its k-point to the true top, and the gap of 1.9 eV is HSE06's by our DFT code. These values leave out spin–orbit coupling, which narrows the ground state's gap by 0.11 eV.", "As the Fermi level rises through the gap, the defect's charge goes from +3 to +2, then +1, then 0. (+3/+2) lies 0.60 eV above the valence-band top and 1.35 eV below the conduction-band bottom. (+2/+1) lies 0.88 eV above the valence-band top and 1.06 eV below the conduction-band bottom. (+1/0) is shallow: no supercell had that charge, and a hydrogen-like model with a calculated band mass of 0.43 free-electron masses binds it by under 0.01 eV. No negative state was found to be stable in the gap.", "Counting from the valence-band top, the study from r²SCAN's energies, in the same gap, has (+3/+2) at 0.56 eV; (+2/+1) at 0.89 eV; (+1/0) shallow, under 0.01 eV from the conduction-band bottom by a hydrogen-like model.", "At a charge of +3, its 6 nearest Hf (at first 2.19 to 2.46 Å away) move about 0.1 Å outwards, and its 3 nearest N (at first 2.63 Å away) move about 0.25 Å inwards. At a charge of +2, with one unpaired electron and 57% of the atoms' spin on three Hf, its 6 nearest Hf (at first 2.19 to 2.46 Å away) move about 0.1 Å outwards, and its 3 nearest N (at first 2.63 Å away) move about 0.15 Å inwards. At a charge of +1, its 6 nearest Hf (at first 2.19 to 2.46 Å away) move about 0.05 Å outwards, and its 3 nearest N (at first 2.63 Å away) move about 0.1 Å inwards.", "No run was made at a charge of 0, so a deeper state there isn't ruled out. No run was made at a negative charge, since the search stops where PBEsol shows no level of the defect's own for more electrons, so such a state isn't ruled out. No search was made for a distortion that traps its electron on the host's atoms, and one so light is taken to stay free.", "The remaining notes are on the crystal's structure and ground state.", "The crystal lies 87 meV per atom above another structure of this formula, one from OQMD in space group C2/m."]}, "run_times": {"this_property": ["Our DFT code, HSE06 single point with band energies (14 atoms, 5×5×5 k-mesh, bands at 1 k-point): 54 s on 16 vCPUs (AMD EPYC).", "Our DFT code, r²SCAN single point with band energies (14 atoms, 5×5×5 k-mesh, bands at 4 k-points): 10 s on 4 vCPUs (AMD EPYC).", "Our DFT code, r²SCAN DFPT Γ-point phonons, permittivity and Born charges with their ground state (14 atoms, 6×6×6 k-mesh, further k-points of its own for the field's response): 65 s on 16 vCPUs (AMD EPYC).", "pydefect, finite-size charge corrections, 11 runs: 2 to 3 s each on 4 vCPUs, summing to 23 s.", "Its runs, timed or not, include those on the perfect crystal, and the semilocal search for the defect's structures."]}}